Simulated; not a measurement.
{"series": "A free film of a compound in the phase monoclinic (P2₁/c) with (111) faces, 5 layers of cations thick, at its crystal's own lattice, bare", "what_changes": "the compound", "about": "These values are gathered from the members' own records, and the series may have further members that aren't given here. A pair of members is compared in the methods that have both. The methods disagree on it if two put it in opposite orders, each by more than any stated margin, and it's otherwise too close to tell if one is within that margin. Signs are counted likewise. A percentage is null where the mean size is within the margin. Agreement between methods doesn't show that they're right.", "quantities": [{"quantity": "the mean surface energy of its two faces, in J/m²", "methods_and_checks": ["Single points, in VASP unless another code is named, on r²SCAN+rVV10 structures that the learned potential PET-MAD searched, at 0 K with static nuclei. One-shot HSE06 is HSE06's energy and levels on r²SCAN+rVV10's orbitals, without self-consistency. r²SCAN+rVV10's bare surface energies, as means over Wulff shapes, against 17 measured on oxides, nearly all by calorimetry on powders: 28% off on average (our mark is 25%), and 7 are too large in size; the changes between them are 79% off (mark 50%), and 37 of 49 go the right way. This missed our marks. The measurements disagree too: monoclinic ZrO2 has 3.45 J/m² by its heat of solution (Radha et al., 2009), and 1.93 by that of adsorbing water (Drazin and Castro, 2015). r²SCAN+rVV10's shifts of the outer atoms, against 18 from diffraction on TiO2, Al2O3, MgO and ZnO: 64% off on average (our mark is 40%), and 12 are too large in size; 16 of 18 have the right sign. This missed our marks. A search with twice the effort, from another seed, found a lower form, by over 0.02 J/m², in 0 of 40 bare films that keep their phase. The largest gain was 0.00 J/m², or 0% of their mean surface energy. The records give the forms so found, but a film with no such start may have missed as much."], "members": [{"member": "HfO2", "r²SCAN+rVV10": 1.73, "r²SCAN": 1.487, "PBEsol": 1.401, "LDA": 1.644, "one-shot HSE06": 1.351}, {"member": "ZrO2", "r²SCAN+rVV10": 1.564, "r²SCAN": 1.34, "PBEsol": 1.283, "LDA": 1.519, "one-shot HSE06": 1.242}, {"member": "Hf0.5Zr0.5O2", "r²SCAN+rVV10": 1.643, "r²SCAN": 1.41, "PBEsol": 1.34, "LDA": 1.579, "one-shot HSE06": 1.294}], "agreement": {"margin": 0.02, "all methods": {"on_each_member's_sign": {"agree": 3, "disagree": 0}, "on_each_pair's_order": {"agree": 3, "disagree": 0}}, "r²SCAN against r²SCAN+rVV10": {"on_each_member's_sign": {"agree": 3, "disagree": 0}, "on_each_pair's_order": {"agree": 3, "disagree": 0}, "mean_difference": -0.233, "mean_absolute_difference_as_percent_of_the_mean_size": 14.2, "mean_absolute_difference_in_changes_between_members_as_percent_of_their_mean_size": 11.4}, "PBEsol against r²SCAN+rVV10": {"on_each_member's_sign": {"agree": 3, "disagree": 0}, "on_each_pair's_order": {"agree": 3, "disagree": 0}, "mean_difference": -0.304, "mean_absolute_difference_as_percent_of_the_mean_size": 18.5, "mean_absolute_difference_in_changes_between_members_as_percent_of_their_mean_size": 28.9}, "LDA against r²SCAN+rVV10": {"on_each_member's_sign": {"agree": 3, "disagree": 0}, "on_each_pair's_order": {"agree": 3, "disagree": 0}, "mean_difference": -0.065, "mean_absolute_difference_as_percent_of_the_mean_size": 3.9, "mean_absolute_difference_in_changes_between_members_as_percent_of_their_mean_size": 24.7}, "one-shot HSE06 against r²SCAN+rVV10": {"on_each_member's_sign": {"agree": 3, "disagree": 0}, "on_each_pair's_order": {"agree": 3, "disagree": 0}, "mean_difference": -0.35, "mean_absolute_difference_as_percent_of_the_mean_size": 21.3, "mean_absolute_difference_in_changes_between_members_as_percent_of_their_mean_size": 34.3}}}, {"quantity": "the film's energy over the compound's usual crystal, in meV per cation", "methods_and_checks": ["Single points, in VASP unless another code is named, on r²SCAN+rVV10 structures that the learned potential PET-MAD searched, at 0 K with static nuclei. One-shot HSE06 is HSE06's energy and levels on r²SCAN+rVV10's orbitals, without self-consistency. r²SCAN+rVV10's bare surface energies, as means over Wulff shapes, against 17 measured on oxides, nearly all by calorimetry on powders: 28% off on average (our mark is 25%), and 7 are too large in size; the changes between them are 79% off (mark 50%), and 37 of 49 go the right way. This missed our marks. The measurements disagree too: monoclinic ZrO2 has 3.45 J/m² by its heat of solution (Radha et al., 2009), and 1.93 by that of adsorbing water (Drazin and Castro, 2015). r²SCAN+rVV10's shifts of the outer atoms, against 18 from diffraction on TiO2, Al2O3, MgO and ZnO: 64% off on average (our mark is 40%), and 12 are too large in size; 16 of 18 have the right sign. This missed our marks. A search with twice the effort, from another seed, found a lower form, by over 0.02 J/m², in 0 of 40 bare films that keep their phase. The largest gain was 0.00 J/m², or 0% of their mean surface energy. The records give the forms so found, but a film with no such start may have missed as much."], "members": [{"member": "HfO2", "r²SCAN+rVV10": 524.6, "r²SCAN": 451.0, "PBEsol": 425.0, "LDA": 498.6, "one-shot HSE06": 409.7}, {"member": "ZrO2", "r²SCAN+rVV10": 482.4, "r²SCAN": 413.4, "PBEsol": 395.6, "LDA": 468.5, "one-shot HSE06": 383.1}, {"member": "Hf0.5Zr0.5O2", "r²SCAN+rVV10": 502.5, "r²SCAN": 431.2, "PBEsol": 409.6, "LDA": 482.6, "one-shot HSE06": 395.6}], "agreement": {"margin": 3.0, "all methods": {"on_each_member's_sign": {"agree": 3, "disagree": 0}, "on_each_pair's_order": {"agree": 3, "disagree": 0}}, "r²SCAN against r²SCAN+rVV10": {"on_each_member's_sign": {"agree": 3, "disagree": 0}, "on_each_pair's_order": {"agree": 3, "disagree": 0}, "mean_difference": -71.3, "mean_absolute_difference_as_percent_of_the_mean_size": 14.2, "mean_absolute_difference_in_changes_between_members_as_percent_of_their_mean_size": 10.9}, "PBEsol against r²SCAN+rVV10": {"on_each_member's_sign": {"agree": 3, "disagree": 0}, "on_each_pair's_order": {"agree": 3, "disagree": 0}, "mean_difference": -93.1, "mean_absolute_difference_as_percent_of_the_mean_size": 18.5, "mean_absolute_difference_in_changes_between_members_as_percent_of_their_mean_size": 30.3}, "LDA against r²SCAN+rVV10": {"on_each_member's_sign": {"agree": 3, "disagree": 0}, "on_each_pair's_order": {"agree": 3, "disagree": 0}, "mean_difference": -19.9, "mean_absolute_difference_as_percent_of_the_mean_size": 4.0, "mean_absolute_difference_in_changes_between_members_as_percent_of_their_mean_size": 28.7}, "one-shot HSE06 against r²SCAN+rVV10": {"on_each_member's_sign": {"agree": 3, "disagree": 0}, "on_each_pair's_order": {"agree": 3, "disagree": 0}, "mean_difference": -107.0, "mean_absolute_difference_as_percent_of_the_mean_size": 21.3, "mean_absolute_difference_in_changes_between_members_as_percent_of_their_mean_size": 37.0}}}, {"quantity": "the film's gap, in eV", "methods_and_checks": ["Single points, in VASP unless another code is named, on r²SCAN+rVV10 structures that the learned potential PET-MAD searched, at 0 K with static nuclei. One-shot HSE06 is HSE06's energy and levels on r²SCAN+rVV10's orbitals, without self-consistency. The crystals' ionisation energies in HSE06, one-shot or self-consistent, against 9 from photoemission on oxides and GaN: 7% off on average (our mark is 10%), and 3 are too large in size; the changes between them are 71% off (mark 50%), and 24 of 27 go the right way. This missed our marks. A search with twice the effort, from another seed, found a lower form, by over 0.02 J/m², in 0 of 40 bare films that keep their phase. The largest gain was 0.00 J/m², or 0% of their mean surface energy. The records give the forms so found, but a film with no such start may have missed as much. One-shot gaps are wider than self-consistent ones by 10% in TiO2, 32% in CeO2, and within 5% of them in our other compounds that had both."], "members": [{"member": "HfO2", "r²SCAN+rVV10": 4.54, "one-shot HSE06": 5.76}, {"member": "ZrO2", "r²SCAN+rVV10": 4.23, "one-shot HSE06": 5.42}, {"member": "Hf0.5Zr0.5O2", "r²SCAN+rVV10": 4.26, "one-shot HSE06": 5.46}], "agreement": {"margin": 0.05, "one-shot HSE06 against r²SCAN+rVV10": {"on_each_member's_sign": {"agree": 3, "disagree": 0}, "on_each_pair's_order": {"agree": 2, "disagree": 0, "too_close_to_tell": 1}, "mean_difference": 1.2, "mean_absolute_difference_as_percent_of_the_mean_size": 27.7, "mean_absolute_difference_in_changes_between_members_as_percent_of_their_mean_size": 9.7}}}, {"quantity": "the crystal's ionisation energy through the film's faces, as their mean, in eV", "methods_and_checks": ["Single points, in VASP unless another code is named, on r²SCAN+rVV10 structures that the learned potential PET-MAD searched, at 0 K with static nuclei. One-shot HSE06 is HSE06's energy and levels on r²SCAN+rVV10's orbitals, without self-consistency. The crystals' ionisation energies in HSE06, one-shot or self-consistent, against 9 from photoemission on oxides and GaN: 7% off on average (our mark is 10%), and 3 are too large in size; the changes between them are 71% off (mark 50%), and 24 of 27 go the right way. This missed our marks. A search with twice the effort, from another seed, found a lower form, by over 0.02 J/m², in 0 of 40 bare films that keep their phase. The largest gain was 0.00 J/m², or 0% of their mean surface energy. The records give the forms so found, but a film with no such start may have missed as much. One-shot gaps are wider than self-consistent ones by 10% in TiO2, 32% in CeO2, and within 5% of them in our other compounds that had both."], "members": [{"member": "HfO2", "r²SCAN+rVV10": 7.36, "one-shot HSE06": 8.1}, {"member": "ZrO2", "r²SCAN+rVV10": 7.2, "one-shot HSE06": 7.93}, {"member": "Hf0.5Zr0.5O2", "r²SCAN+rVV10": 7.28, "one-shot HSE06": 8.01}], "agreement": {"margin": 0.05, "one-shot HSE06 against r²SCAN+rVV10": {"on_each_member's_sign": {"agree": 3, "disagree": 0}, "on_each_pair's_order": {"agree": 3, "disagree": 0}, "mean_difference": 0.733, "mean_absolute_difference_as_percent_of_the_mean_size": 10.1, "mean_absolute_difference_in_changes_between_members_as_percent_of_their_mean_size": 6.2}}}, {"quantity": "the mean surface stress, in N/m", "methods_and_checks": ["Single points, in VASP unless another code is named, on r²SCAN+rVV10 structures that the learned potential PET-MAD searched, at 0 K with static nuclei. One-shot HSE06 is HSE06's energy and levels on r²SCAN+rVV10's orbitals, without self-consistency. It hasn't been checked against measurements. A search with twice the effort, from another seed, found a lower form, by over 0.02 J/m², in 0 of 40 bare films that keep their phase. The largest gain was 0.00 J/m², or 0% of their mean surface energy. The records give the forms so found, but a film with no such start may have missed as much."], "members": [{"member": "HfO2", "r²SCAN+rVV10": 3.48}, {"member": "ZrO2", "r²SCAN+rVV10": 3.11}, {"member": "Hf0.5Zr0.5O2", "r²SCAN+rVV10": 3.25}]}]}